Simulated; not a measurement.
{"formula": "Y6RhBr10", "space_group": "P-1", "property": "band gap", "method": {"name": "HSE06, without phonons or spin–orbit coupling", "program": "dft", "known_error": "We have no test on such magnets, and in our tests on 44 magnetic insulators of 3d metals HSE06 missed the measured gap by 0.7 eV on average."}, "notes": ["The least direct gap is taken within one spin.", "In our tests on eight semiconductors of Ru or Ir, HSE06's gaps were 0.3 eV wider than measured on average, and r²SCAN's were the nearer in six.", "HSE06's band edges were sought on its k-mesh, at points where the ground state's bands lie at or near their edges, and where its own levels pointed to a narrower gap. So a place that symmetry doesn't fix is usually taken from those bands, and is only rough.", "Coordinates of k are in the reciprocal axes of the conventional cell.", "The remaining notes are on the crystal's structure and ground state.", "r²SCAN+rVV10 can choose the wrong magnetic order, or give one to a crystal that really has none."], "caution": "The crystal's structure or ground state is in some doubt; see the notes after the results.", "structure": {"cell": {"a": 7.239, "b": 8.975, "c": 9.097, "alpha": 108.78, "beta": 97.24, "gamma": 106.03}, "sites": [["Y", "2i", 0.0268, 0.7017, 0.9082], ["Y", "2i", 0.125, 0.0444, 0.7456], ["Y", "2i", 0.3741, 0.1426, 0.1839], ["Rh", "1a", 0, 0, 0], ["Br", "2i", 0.0896, 0.373, 0.8211], ["Br", "2i", 0.2011, 0.7302, 0.64], ["Br", "2i", 0.2666, 0.0885, 0.4654], ["Br", "2i", 0.3657, 0.4681, 0.278], ["Br", "2i", 0.4485, 0.8163, 0.088]], "relaxed_in": "r²SCAN+rVV10", "starting_structure": "a guess, made by putting other elements into another crystal's structure, and relaxing or resizing it with learned potentials"}, "values": {"band_gap_eV": 0.49, "gap_type": "indirect", "valence_top_at": "zone-boundary point k = (0.5, 0, 0)", "conduction_bottom_at": "zone-boundary point k = (0, 0.5, 0)", "least_direct_gap_eV": 0.58, "least_direct_gap_at": "near k = (0.25, −0.08, 0)"}, "ground_state": {"method": "r²SCAN+rVV10", "program": "dft", "energy_above_hull_meV_per_atom": 0, "band_gap_eV": 0.15, "magnetic_order": "ferromagnetic", "kind_of_order_is_decided_in_this_method": false}, "notes_on_the_results": {"notes": ["Both edges belong to the minority spin.", "The remaining notes are on the crystal's structure and ground state.", "The magnetic order is undecided, since a rougher run with opposed spins, which are slight within the atomic spheres, ended near or below parallel spins and wasn't followed up."]}, "run_times": {"this_property": ["HSE06 single point with band energies, 2 runs (17 atoms, 18 k-points, spin-polarised): 72 s (bands at 11 k-points) and 89 s (bands at 14 k-points) on 32 vCPUs (Intel Xeon).", "PBEsol+U single point (17 atoms, 8 k-points, spin-polarised): 28 s on 4 vCPUs (Intel Xeon).", "HSE06 single point (17 atoms, 18 k-points, spin-polarised): 50 s on 32 vCPUs (Intel Xeon).", "Together these used 1.9 vCPU-hours."]}}